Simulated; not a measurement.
{"formula": "CaC2O4·H2O", "space_group": "P2_1/c", "property": "refractive index and optical absorption", "method": {"name": "r²SCAN+rVV10 by independent particles, moved to HSE06's gap, without excitons, local fields, phonons or spin–orbit coupling", "program": "dft", "known_error": "In our tests on 54 crystals with direct gaps over 1.2 eV, it missed the refractive index measured below the gap by 3% on average, while Abbe numbers were about a quarter too high, and absorption near the edge was often only half the measured."}, "notes": ["Local fields, which are strong in a molecule or a molecular ion, would lower the index most along its bonds, and can halve the birefringence, though they hardly changed a carbonate's.", "Coordinates of k are in the reciprocal axes of the conventional cell.", "The remaining notes are on the crystal's structure and ground state.", "The gap in r²SCAN+rVV10 is typically 20 to 30% too narrow, by our tests."], "values": {"refractive_index_at_long_wavelengths": 1.6, "electronic_permittivity": 2.56, "refractive_index_at_589_nm": 1.62, "refractive_index_at_589_nm_by_polarisation": {"along b": 1.53, "nearly perpendicular to the bc plane": 1.61, "at 9° from c": 1.7}, "birefringence_at_long_wavelengths": 0.16, "birefringence_at_589_nm": 0.171, "abbe_number": 52, "onset_of_direct_absorption_at_1_per_μm_eV": 5.34, "onset_above_band_gap_eV": 0.02, "onset_of_direct_absorption_at_10_per_μm_eV": 6.46, "direct_absorption_at_589_nm_per_μm": 0, "efficiency_of_an_ideal_solar_cell_0.5_μm_thick_by_direct_absorption_percent": 0.0}, "measured": ["Measured: refractive index 1.649 (whewellite, at 589 nm, greatest principal value).", "Measured: refractive index 1.553 (whewellite, at 589 nm, middle principal value)."], "structure": {"cell": {"a": 6.237, "b": 14.452, "c": 10.051, "beta": 109.91}, "sites": [["Ca", "4e", 0.0129, 0.1229, 0.0655], ["Ca", "4e", 0.0474, 0.1235, 0.4495], ["H", "4e", 0.3838, 0.7233, 0.5886], ["H", "4e", 0.4634, 0.6183, 0.932], ["H", "4e", 0.4944, 0.1219, 0.7141], ["H", "4e", 0.4811, 0.6328, 0.5471], ["C", "4e", -0.0027, 0.5726, 0.7487], ["C", "4e", 0.0326, 0.1802, 0.7581], ["C", "4e", 0.4383, 0.6164, 0.3113], ["C", "4e", 0.4918, 0.1268, 0.3211], ["O", "4e", 0.0094, 0.5342, 0.6396], ["O", "4e", 0.0071, 0.5341, 0.8623], ["O", "4e", 0.0431, 0.2191, 0.649], ["O", "4e", 0.043, 0.2184, 0.8724], ["O", "4e", 0.2301, 0.6237, 0.2931], ["O", "4e", 0.2851, 0.119, 0.3049], ["O", "4e", 0.3502, 0.6466, 0.0655], ["O", "4e", 0.3846, 0.6564, 0.6006], ["O", "4e", 0.403, 0.1043, 0.0732], ["O", "4e", 0.4269, 0.1033, 0.615]], "relaxed_in": "r²SCAN+rVV10", "starting_structure": "a measured one from the Crystallography Open Database"}, "ground_state": {"method": "r²SCAN+rVV10", "program": "dft", "energy_above_hull_meV_per_atom": 36, "magnetic_order": "none"}, "notes_on_the_results": {"notes": ["Every transition is moved up by 1.34 eV, which makes the least direct gap 5.32 eV, as in HSE06. That is also its band gap.", "The transition across r²SCAN+rVV10's least direct gap, at the zone-boundary point k = (0.5, 0, 0), is weak: its Kane energy 2|p|²/m is 0.15 eV, as a mean over polarisations. Several states lie at each end, and the Kane energy is summed over those at one end. The first transition at that point whose mean Kane energy is 1 eV or more lies 1.40 eV higher.", "Some polarisation reaches 1 per μm at 5.32 eV, and at 5.53 eV all of them do, a spread of 0.21 eV. The first polarisation lies nearly perpendicular to the bc plane and the last along b, 90° apart.", "Up to 12 eV, the mean ε₂, smoothed by 0.1 eV, has peaks of 0.44 at 5.9 eV, 2.7 at 7.0 eV, 2.4 at 9.6 eV and 2.5 at 11.0 eV.", "The onsets share the error of HSE06's gap. In our tests on crystals other than halides to which it gave 4 to 6 eV, HSE06 missed 14 measured band gaps by 0.4 eV on average, nearly always too narrow, and 28 edges of absorption by as much, either way."]}, "run_times": {"this_property": ["HSE06 single point with band energies (80 atoms, 6 k-points, bands at 6 k-points): 40 s on 32 vCPUs (AMD EPYC).", "r²SCAN+rVV10 single point with independent-particle optics (80 atoms, 24 k-points, 440 bands, k·p interpolation between the k-points): 1.8 min on 16 vCPUs (AMD EPYC).", "r²SCAN+rVV10 single point with independent-particle optics (80 atoms, 24 k-points, 1 k-point for the optics, 163 empty bands): 65 s on 16 vCPUs (AMD EPYC).", "Together these used 68 vCPU-minutes."]}}